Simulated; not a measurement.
{"series": "The resistivity of foreign atoms on the V site of VSi2", "what_changes": "the foreign element", "about": "These values are gathered from the members' own records, and the series may have further members that aren't given here. A pair of members is compared in the methods that have both. The methods disagree on it if two put it in opposite orders, each by more than any stated margin, and it's otherwise too close to tell if one is within that margin. Signs are counted likewise. A percentage is null where the mean size is within the margin. Agreement between methods doesn't show that they're right.", "quantities": [{"quantity": "the added resistivity in the dilute limit, in µΩ·cm per at.%, as a mean over directions", "methods_and_checks": ["The cold residual resistivity of a lone relaxed defect, by plane-wave PAW DFT, with no spin–orbit coupling. This method passed its lab check on elemental metals. The main method differed from the measured residual resistivities of 67 solutes and vacancies, in 12 elemental metals, by 30% on average, where our limit for passing is 35%. The 6 vacancies were off by a factor of 1.6 on average (5 too high), and the 12 solutes in cobalt by a factor of 1.6 on average (11 too low). The worst was a magnetic solute, too low by a factor of 4.9 in r²SCAN, but within a quarter in three other functionals. The main method differed from 6 less certain values, among them Ru's only two, by a factor of 2.3 on average. We found no measurement for Rh, Ir or a compound."], "members": [{"member": "H bound to a vacancy on the V site", "note": "Defects add very much in this crystal, as they do in semimetals. The value is only the slope at vanishing concentration, with the pure, cold crystal's Fermi level. A whole at.% would shift and blur the bands, and may add far less, as it may at room temperature.", "r²SCAN": 68.0, "PBEsol": 60.6, "RPBE": 63.5, "LAK": 72.5}, {"member": "B off the middle of the V site", "note": "Defects add very much in this crystal, as they do in semimetals. The value is only the slope at vanishing concentration, with the pure, cold crystal's Fermi level. A whole at.% would shift and blur the bands, and may add far less, as it may at room temperature. In r²SCAN it's only metastable, since the same atoms are 0.96 eV lower as a pair: B in a hole 2.6 Å from a vacancy on the V site.", "r²SCAN": 65.8, "PBEsol": 58.7, "RPBE": 61.5, "LAK": 70.7}, {"member": "C off the middle of the V site", "note": "Defects add very much in this crystal, as they do in semimetals. The value is only the slope at vanishing concentration, with the pure, cold crystal's Fermi level. A whole at.% would shift and blur the bands, and may add far less, as it may at room temperature. In r²SCAN it's only metastable, since the same atoms are 0.94 eV lower as a pair: C in a hole 2.5 Å from a vacancy on the V site.", "r²SCAN": 70.4, "PBEsol": 62.8, "RPBE": 65.0, "LAK": 74.5}, {"member": "N bound to a vacancy on the V site", "note": "Defects add very much in this crystal, as they do in semimetals. The value is only the slope at vanishing concentration, with the pure, cold crystal's Fermi level. A whole at.% would shift and blur the bands, and may add far less, as it may at room temperature. Another form lies within 0.04 eV, and may be the real one.", "r²SCAN": 72.8, "PBEsol": 64.5, "RPBE": 67.0, "LAK": 77.5}, {"member": "O bound to a vacancy on the V site", "note": "Defects add very much in this crystal, as they do in semimetals. The value is only the slope at vanishing concentration, with the pure, cold crystal's Fermi level. A whole at.% would shift and blur the bands, and may add far less, as it may at room temperature.", "r²SCAN": 78.0, "PBEsol": 71.6, "RPBE": 74.4, "LAK": 82.1}, {"member": "F bound to a vacancy on the V site", "note": "Defects add very much in this crystal, as they do in semimetals. The value is only the slope at vanishing concentration, with the pure, cold crystal's Fermi level. A whole at.% would shift and blur the bands, and may add far less, as it may at room temperature. Another form lies within 0.04 eV, and may be the real one.", "r²SCAN": 78.7, "PBEsol": 72.1, "RPBE": 75.1, "LAK": 83.3}, {"member": "Al", "note": "Defects add very much in this crystal, as they do in semimetals. The value is only the slope at vanishing concentration, with the pure, cold crystal's Fermi level. A whole at.% would shift and blur the bands, and may add far less, as it may at room temperature.", "r²SCAN": 62.9, "PBEsol": 56.8, "RPBE": 59.3, "LAK": 67.8}, {"member": "P bound to a vacancy on the V site", "note": "Defects add very much in this crystal, as they do in semimetals. The value is only the slope at vanishing concentration, with the pure, cold crystal's Fermi level. A whole at.% would shift and blur the bands, and may add far less, as it may at room temperature. In r²SCAN it's only metastable, since the same atoms are 0.32 eV lower as a pair: P on one of Si's sites, near Si on the V site.", "r²SCAN": 72.4, "PBEsol": 65.9, "RPBE": 68.3, "LAK": 77.2}, {"member": "Cl bound to a vacancy on the V site", "note": "Defects add very much in this crystal, as they do in semimetals. The value is only the slope at vanishing concentration, with the pure, cold crystal's Fermi level. A whole at.% would shift and blur the bands, and may add far less, as it may at room temperature.", "r²SCAN": 75.4, "PBEsol": 68.9, "RPBE": 71.4, "LAK": 79.2}, {"member": "Ti", "note": "Defects add very much in this crystal, as they do in semimetals. The value is only the slope at vanishing concentration, with the pure, cold crystal's Fermi level. A whole at.% would shift and blur the bands, and may add far less, as it may at room temperature.", "r²SCAN": 21.2, "PBEsol": 18.0, "RPBE": 18.6, "LAK": 23.8}, {"member": "Co", "note": "Defects add very much in this crystal, as they do in semimetals. The value is only the slope at vanishing concentration, with the pure, cold crystal's Fermi level. A whole at.% would shift and blur the bands, and may add far less, as it may at room temperature.", "r²SCAN": 70.9, "PBEsol": 66.5, "RPBE": 69.3, "LAK": 73.4}, {"member": "Ni", "note": "Defects add very much in this crystal, as they do in semimetals. The value is only the slope at vanishing concentration, with the pure, cold crystal's Fermi level. A whole at.% would shift and blur the bands, and may add far less, as it may at room temperature.", "r²SCAN": 74.1, "PBEsol": 68.5, "RPBE": 71.7, "LAK": 79.0}, {"member": "Cu", "note": "Defects add very much in this crystal, as they do in semimetals. The value is only the slope at vanishing concentration, with the pure, cold crystal's Fermi level. A whole at.% would shift and blur the bands, and may add far less, as it may at room temperature.", "r²SCAN": 73.4, "PBEsol": 67.2, "RPBE": 70.2, "LAK": 78.9}, {"member": "Ge", "note": "Defects add very much in this crystal, as they do in semimetals. The value is only the slope at vanishing concentration, with the pure, cold crystal's Fermi level. A whole at.% would shift and blur the bands, and may add far less, as it may at room temperature.", "r²SCAN": 71.4, "PBEsol": 65.2, "RPBE": 67.8, "LAK": 75.9}, {"member": "Pt", "note": "Defects add very much in this crystal, as they do in semimetals. The value is only the slope at vanishing concentration, with the pure, cold crystal's Fermi level. A whole at.% would shift and blur the bands, and may add far less, as it may at room temperature.", "r²SCAN": 71.9, "PBEsol": 67.3, "RPBE": 70.0, "LAK": 74.9}], "agreement": {"margin": 0.1, "all methods": {"on_each_member's_sign": {"agree": 15, "disagree": 0}, "on_each_pair's_order": {"agree": 93, "disagree": 10, "too_close_to_tell": 2}}, "PBEsol against r²SCAN": {"on_each_member's_sign": {"agree": 15, "disagree": 0}, "on_each_pair's_order": {"agree": 97, "disagree": 7, "too_close_to_tell": 1}, "mean_difference": -6.18, "mean_absolute_difference_as_percent_of_the_mean_size": 9.0, "mean_absolute_difference_in_changes_between_members_as_percent_of_their_mean_size": 13.3}, "RPBE against r²SCAN": {"on_each_member's_sign": {"agree": 15, "disagree": 0}, "on_each_pair's_order": {"agree": 97, "disagree": 8}, "mean_difference": -3.61, "mean_absolute_difference_as_percent_of_the_mean_size": 5.3, "mean_absolute_difference_in_changes_between_members_as_percent_of_their_mean_size": 12.3}, "LAK against r²SCAN": {"on_each_member's_sign": {"agree": 15, "disagree": 0}, "on_each_pair's_order": {"agree": 102, "disagree": 2, "too_close_to_tell": 1}, "mean_difference": 4.23, "mean_absolute_difference_as_percent_of_the_mean_size": 6.2, "mean_absolute_difference_in_changes_between_members_as_percent_of_their_mean_size": 9.0}}}]}